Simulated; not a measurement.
{"formula": "PdPtAu14", "space_group": "Amm2", "property": "relaxed structure and formation energy", "method": {"name": "r²SCAN", "program": "dft", "known_error": "On alloys and other crystals with few anions or none in our tests, it missed measured formation enthalpies by 0.05 eV per atom and volumes by 1.5% on average. Its competing phases and elements may have used any of our builds. Put on one zero, their energies agreed within 0.13 meV per atom in nine of ten, but about one magnetic run in fifty ended in another state."}, "notes": ["A learned potential took the relaxation's first steps, and DFT finished it. No distortion of lower symmetry was looked for, except any that an order of spins or orbitals brings, so the crystal may be unstable against one.", "The values with spin–orbit coupling rest on a further run, with no atom moved. All the others leave it out.", "The hull is built from a list of measured and predicted phases of these elements, in the same method. Most of those were relaxed by a learned potential and then loosely by DFT, which in a few left the potential's cell as it was.", "In our tests the cohesive energies of 22 transition metals missed by 0.4 eV per atom on average, and a compound carries its elements' errors in proportion.", "The states at the Fermi level are averaged over about 0.1 eV.", "A label such as Au1 counts that element's sites, in the structure's order.", "The formation energy is relative to fcc Pd (ferromagnetic in r²SCAN, unlike the real metal; the moments lower that metal by about 10 meV per Pd atom), fcc Pt and fcc Au.", "Our list of phases has no other structure of this formula, so none was compared."], "structure": {"cell": {"a": 9.553, "b": 5.888, "c": 9.797}, "sites": [["Pd", "2a", 0, 0, 0], ["Pt", "2a", 0, 0, 0.4999], ["Au", "2b", 0.5, 0, 0.1502], ["Au", "2b", 0.5, 0, 0.6504], ["Au", "4c", 0.2478, 0, 0.3251], ["Au", "4c", 0.2487, 0, 0.8256], ["Au", "4d", 0, 0.2493, 0.7506], ["Au", "4e", 0.5, 0.2498, 0.4005], ["Au", "8f", 0.2452, 0.2501, 0.5741]], "relaxed_in": "r²SCAN", "before_relaxation": {"source": "a calculated one from the Alexandria database", "space_group": "Amm2", "cell": {"a": 9.679, "b": 6.004, "c": 9.758}, "sites": [["Pd", "2a", 0, 0, 0], ["Pt", "2a", 0, 0, 0.4996], ["Au", "2b", 0.5, 0, 0.1407], ["Au", "2b", 0.5, 0, 0.641], ["Au", "4c", 0.2473, 0, 0.3206], ["Au", "4c", 0.248, 0, 0.8212], ["Au", "4d", 0, 0.2493, 0.7504], ["Au", "4e", 0.5, 0.2497, 0.3909], ["Au", "8f", 0.2447, 0.2497, 0.5697]]}}, "values": {"formation_energy_eV_per_atom": -0.009, "energy_above_hull_meV_per_atom": 16, "cohesive_energy_eV_per_atom": 3.61, "band_gap_eV": 0.0, "states_at_fermi_level_per_eV_per_atom": 0.3, "unenhanced_sommerfeld_coefficient_mJ_per_K2_per_mol_of_atoms": 0.7, "density_g_per_cm3": 18.43, "volume_Å3_per_atom": 17.22, "magnetic_order": "none", "formation_energy_with_spin_orbit_eV_per_atom": -0.01, "band_gap_with_spin_orbit_eV": 0.0, "states_at_fermi_level_with_spin_orbit_per_eV_per_atom": 0.33, "dimensions_of_bonding": 3, "is_polar": true, "nearest_neighbours_Å": {"Au–Au": 2.84, "Pd–Au": 2.85, "Pt–Au": 2.85}, "neighbours": {"Pd": "10 Au (2 at 2.85, 6 at 2.86 and 2 at 2.93 Å) and 2 Pt at 2.94 Å [anticuboctahedron]", "Pt": "10 Au (2 at 2.85, 6 at 2.86 and 2 at 2.92 Å) and 2 Pd at 2.94 Å [anticuboctahedron]", "Au1, Au2 and Au6": "12 Au at 2.86 to 2.97 Å [anticuboctahedron]", "Au3": "11 Au at 2.85 to 2.96 Å and 1 Pt at 2.92 Å [cuboctahedron]", "Au4": "11 Au at 2.84 to 2.95 Å and 1 Pd at 2.93 Å [cuboctahedron]", "Au5": "2 Pd at 2.85 and 2.86 Å, 2 Pt at 2.85 and 2.86 Å and 8 Au at 2.88 to 2.95 Å [anticuboctahedron]", "Au7": "10 Au at 2.84 to 2.97 Å, 1 Pd at 2.86 Å and 1 Pt at 2.86 Å [cuboctahedron]"}, "lowest_mixture_of_other_formulas": [{"formula": "PdAu8", "space_group": "I4/mmm", "share_of_atoms": 0.562, "formation_energy_eV_per_atom": -0.044, "structure_is_from": "OQMD"}, {"formula": "Au", "share_of_atoms": 0.375}, {"formula": "Pt", "share_of_atoms": 0.062}], "energy_above_that_mixture_meV_per_atom": 16}, "notes_on_the_results": {"notes": ["The relaxed crystal is itself among the listed phases, one from Alexandria.", "No lower state came from starting with parallel spins."]}, "run_times": {"relaxation_and_ground_state": ["The learned potential PET-MAD, first guess at the structure, which DFT may not use (16 atoms): 17 s on 4 vCPUs (AMD EPYC).", "r²SCAN single point, 2 runs (16 atoms): 42 s (120 k-points, light settings) and 73 s (32 k-points, spin-polarised) on 4 vCPUs (Intel Xeon).", "r²SCAN single point, 3 runs (16 atoms): from 24 s (120 k-points, spin-polarised, light settings) to 29 s (864 k-points) on 16 vCPUs, summing to 81 s.", "r²SCAN relaxation, 2 runs (16 atoms): 42 s (144 k-points, 7 steps) and 87 s (864 k-points, 5 steps) on 16 vCPUs (Intel Xeon).", "r²SCAN single point with band energies (16 atoms, 180 k-points, bands at 154 k-points): 26 s on 16 vCPUs (AMD EPYC).", "r²SCAN single point with density of states (16 atoms, 75 k-points, 600-point k-mesh for the density of states): 43 s on 16 vCPUs (Intel Xeon).", "r²SCAN+SOC single point with density of states (16 atoms, 75 k-points, 600-point k-mesh for the density of states): 3.2 min on 16 vCPUs (Intel Xeon).", "Together these used 2.2 vCPU-hours."]}}